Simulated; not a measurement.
{"material": "TiN(001) on CdF₂(110) (fluorite structure)", "family": "metal films on oxides and halides", "design": {"metal": "TiN(001)", "substrate": "CdF2(110)"}, "interface": "TiN(001) on CdF₂(110) (fluorite structure)", "metal_structure": "rock salt", "model": "A clean film on a clean face, at 0 K. It is strained to a common cell with at least six of its atoms to a layer, and never to a smaller one or a multiple of that, even where the two lattices match, so it usually meets the face at many different sites. The work of adhesion is the work to part them, or twice the metal's surface energy if that is less. The contact angle follows from it by the Young–Dupré equation.", "method": "r²SCAN+rVV10 with PAW at 450 eV, in the DFT code. The learned potential PET-MAD searched for the face's reconstruction and the film's placing, and DFT relaxed the lowest that it found, with the ceramic's lower half held and the film's outer layers rigid. There is no dipole correction. Each material's crystal and surface energy, and an insulator's band edges, were calculated once beforehand, and aren't among this design's timed runs.", "check_against_measurements": {"summary": "The work of adhesion was compared with published wetting, mostly read at second hand (Harding 1970, Ogino 1973, Li 1992, Gladkikh 2015, and others). Nearly all is of liquid drops, whose works were divided by 0.78, the median ratio of the liquids' measured tensions to the calculated surface energies. On 46 pairs, changes were 0.73 J/m² off, against 0.84 for predicting none, but changes of substrate alone were no better than predicting none, and Fe, Co and Ni on silica came out about 1 J/m² too low. So the least change is supported only for a change of metal. A single contact angle, fitted to all pairs, does better, at 0.60. Pairs that reacted in the laboratory were left out, though some are allowed here, such as Ti on MgO. The angle was not scored, and the height and the barrier are unchecked. Three pairs that were found later, on Y₂O₃ and BaTiO₃, were missed by 0.4 to 0.6 J/m², and leave those figures nearly as they are. Only 16 of the listed crystals were compared, so the rest are unchecked, as are films of Sb, Bi and compounds.", "properties": {"work of adhesion": {"bar": "missed, with an error in a change of 0.73 J/m² where at most 0.45 was allowed, and 73% of signs right where 80% were needed", "least_change_taken_as_resolved": "0.8 J/m²"}}, "failed": {"a work of adhesion's change between two substrates": "an error in a change of 0.68 J/m², against a bar of 0.45 and 0.60 for predicting no change"}}, "warnings": ["A barrier below about 1 eV may be no barrier at all, since r²SCAN's Fermi level stops near its own conduction edge, which lies up to 0.8 eV below HSE06's.", "The film is perfectly ordered, and none of its elements is let gather at a face. Its contact angle is only formal."], "caution": "Some of these results are doubtful; see the notes after them.", "work_of_adhesion_J_per_m2": 1.62, "work_to_part_J_per_m2": 1.62, "work_to_part_before_sides_relax_J_per_m2": 3.04, "work_to_part_by_PET_MAD_J_per_m2": 1.44, "given_back_as_sides_relax_J_per_m2": {"film": 0.28, "ceramic": 1.14}, "contact_angle_degrees": 95, "metal_surface_energy_J_per_m2": 1.78, "ceramic_surface_energy_mean_of_both_faces_J_per_m2": 0.84, "first_layer_above_highest_ceramic_atom_angstrom": 1.96, "first_layer_to_nearest_ceramic_atom": {"N–F": {"least_angstrom": 2.67, "mean_angstrom": 2.84, "film_atoms": 9, "film_atoms_near_the_least": 9, "near_means_within_angstrom": 0.35}, "N–Cd": {"least_angstrom": 2.48, "mean_angstrom": 3.22, "film_atoms": 9, "film_atoms_near_the_least": 3, "near_means_within_angstrom": 0.35}, "Ti–F": {"least_angstrom": 1.98, "mean_angstrom": 2.23, "film_atoms": 9, "film_atoms_near_the_least": 8, "near_means_within_angstrom": 0.35}, "Ti–Cd": {"least_angstrom": 2.7, "mean_angstrom": 3.26, "film_atoms": 9, "film_atoms_near_the_least": 1, "near_means_within_angstrom": 0.35}}, "in_the_top_angstrom_of_a_cell_of_the_bare_face": "2 F and 1 Cd", "area_angstrom2": 81.4, "film_principal_strains": [0.0367, -0.0226], "angle_as_laid_between_film_shortest_in_plane_bond_and_face_shortest_repeat_degrees": 35.3, "k_mesh": [4, 2, 1], "electron_barrier_with_HSE06_edges_eV": -0.45, "ceramic_HSE06_gap_on_its_mesh_eV": 5.28, "barrier_range_over_the_middle_atoms_eV": 0.79, "barrier_definition": "The bulk's HSE06 conduction edge, lined up on the electrostatic potential at the slab's middle atoms, less the slab's r²SCAN+rVV10 Fermi level. The range is the span of those atoms' line-ups. That span is between single sites of a thin, relaxed slab, and isn't the mean's error. In 173 test designs the innermost atoms alone moved the mean by at most about 0.25 eV.", "bulk_HSE06_and_r2SCAN_edges_seconds_on_16_CPUs": 9, "crystals": ["CdF₂ is indexed in Fm-3m, with a = 5.364 Å, as DFT relaxed it. It started from the Crystallography Open Database's entry 9009006, which PET-MAD relaxed first."], "structure_relaxed_by_PET_MAD": {"cell_angstrom": [[3.793, 5.364, 0.0], [-11.38, 5.364, 0.0], [0.0, 0.0, 27.553]], "elements": ["F", "F", "F", "F", "F", "F", "F", "F", "Cd", "Cd", "Cd", "Cd", "F", "F", "F", "F", "F", "F", "F", "F", "Cd", "Cd", "Cd", "Cd", "F", "F", "F", "F", "F", "F", "F", "F", "Cd", "Cd", "Cd", "Cd", "F", "F", "F", "F", "F", "F", "F", "F", "Cd", "Cd", "Cd", "Cd", "F", "F", "F", "F", "F", "F", "F", "F", "Cd", "Cd", "Cd", "Cd", "Ti", "Ti", "Ti", "Ti", "Ti", "Ti", "Ti", "Ti", "Ti", "N", "N", "N", "N", "N", "N", "N", "N", "N", "Ti", "Ti", "Ti", "Ti", "Ti", "Ti", "Ti", "Ti", "Ti", "N", "N", "N", "N", "N", "N", "N", "N", "N", "Ti", "Ti", "Ti", "Ti", "Ti", "Ti", "Ti", "Ti", "Ti", "N", "N", "N", "N", "N", "N", "N", "N", "N", "Ti", "Ti", "Ti", "Ti", "Ti", "Ti", "Ti", "Ti", "Ti", "N", "N", "N", "N", "N", "N", "N", "N", "N"], "positions_angstrom": [[-5.69, 9.453, 5.5], [-5.69, 4.088, 5.5], [1.896, 4.088, 5.5], [-1.897, 4.088, 5.5], [-5.691, 6.636, 5.5], [-1.898, 6.636, 5.5], [-9.484, 6.636, 5.5], [-1.898, 1.272, 5.5], [-7.587, 5.362, 5.67], [-3.794, 5.362, 5.67], [-7.587, 10.727, 5.67], [-0.001, 5.362, 5.67], [-7.587, 6.725, 7.457], [-3.794, 6.725, 7.457], [-0.0, 1.361, 7.457], [-0.0, 6.725, 7.457], [-7.587, 9.365, 7.458], [-7.587, 4.0, 7.458], [-0.0, 4.0, 7.458], [-3.794, 4.0, 7.458], [-5.69, 8.045, 7.365], [-1.897, 8.045, 7.365], [-9.483, 8.045, 7.365], [-1.897, 2.681, 7.365], [-5.69, 9.388, 9.329], [-5.69, 4.023, 9.329], [1.897, 4.023, 9.329], [-1.897, 4.023, 9.329], [-5.69, 6.706, 9.329], [-1.897, 6.706, 9.329], [-9.483, 6.706, 9.329], [-1.897, 1.341, 9.329], [-7.586, 5.364, 9.329], [-3.793, 5.364, 9.329], [0.0, 0.0, 9.329], [0.0, 5.364, 9.329], [-7.542, 6.78, 11.209], [-3.771, 6.716, 11.307], [-0.022, 1.386, 11.264], [-0.095, 6.672, 11.371], [-7.563, 9.355, 11.274], [-7.508, 4.065, 11.376], [-0.054, 3.957, 11.213], [-3.825, 4.017, 11.309], [-5.61, 8.122, 11.156], [-1.905, 8.049, 11.161], [-9.485, 8.052, 11.164], [-1.991, 2.608, 11.151], [-4.987, 9.92, 13.761], [-5.636, 4.111, 13.571], [0.471, 3.042, 13.708], [-2.363, 3.644, 13.533], [-5.318, 7.092, 13.497], [-2.037, 6.621, 13.574], [-8.192, 7.68, 13.693], [-2.723, 0.826, 13.776], [-7.154, 5.745, 13.08], [-3.838, 5.369, 13.117], [-7.625, 10.748, 13.135], [-0.529, 4.984, 13.071], [1.245, 8.923, 15.732], [0.838, 6.0, 15.746], [4.198, 8.325, 15.685], [-1.761, 9.503, 15.738], [-2.15, 6.603, 15.738], [-4.753, 10.104, 15.741], [-1.361, 12.548, 15.732], [-7.648, 10.733, 15.822], [-4.321, 13.143, 15.68], [2.502, 7.178, 15.775], [2.058, 4.183, 15.754], [-5.974, 11.92, 15.754], [-0.466, 7.773, 15.711], [2.921, 10.163, 15.67], [-3.447, 8.333, 15.706], [-0.058, 10.736, 15.622], [-6.416, 8.926, 15.768], [-3.038, 11.307, 15.662], [2.893, 10.157, 17.822], [2.48, 7.172, 17.856], [2.047, 4.173, 17.858], [-0.062, 10.734, 17.799], [-0.488, 7.774, 17.828], [-3.016, 11.31, 17.818], [-3.431, 8.333, 17.826], [-5.962, 11.926, 17.857], [-6.397, 8.929, 17.852], [1.212, 8.956, 17.788], [0.789, 5.976, 17.812], [4.159, 8.357, 17.805], [-1.749, 9.541, 17.789], [-2.166, 6.561, 17.789], [-4.704, 10.125, 17.809], [-1.334, 12.51, 17.785], [-7.648, 10.732, 17.856], [-4.28, 13.107, 17.801], [1.203, 8.945, 19.94], [0.781, 5.965, 19.94], [4.153, 8.349, 19.94], [-1.747, 9.541, 19.94], [-2.169, 6.561, 19.94], [-4.698, 10.137, 19.94], [-1.326, 12.522, 19.94], [-7.648, 10.733, 19.94], [-4.276, 13.118, 19.94], [2.467, 7.157, 19.94], [2.046, 4.177, 19.94], [-5.962, 11.926, 19.94], [-0.483, 7.753, 19.94], [2.889, 10.137, 19.94], [-3.433, 8.349, 19.94], [-0.062, 10.734, 19.94], [-6.384, 8.945, 19.94], [-3.012, 11.33, 19.94], [2.889, 10.137, 22.053], [2.467, 7.157, 22.053], [2.046, 4.177, 22.053], [-0.062, 10.733, 22.053], [-0.483, 7.753, 22.053], [-3.012, 11.33, 22.053], [-3.433, 8.349, 22.053], [-5.962, 11.926, 22.053], [-6.384, 8.945, 22.053], [1.203, 8.945, 22.053], [0.781, 5.965, 22.053], [4.153, 8.349, 22.053], [-1.747, 9.541, 22.053], [-2.169, 6.561, 22.053], [-4.698, 10.137, 22.053], [-1.326, 12.522, 22.053], [-7.648, 10.733, 22.053], [-4.276, 13.118, 22.053]]}, "structure_relaxed_by_DFT": {"cell_angstrom": [[3.793, 5.364, 0.0], [-11.38, 5.364, 0.0], [0.0, 0.0, 27.553]], "elements": ["F", "F", "F", "F", "F", "F", "F", "F", "Cd", "Cd", "Cd", "Cd", "F", "F", "F", "F", "F", "F", "F", "F", "Cd", "Cd", "Cd", "Cd", "F", "F", "F", "F", "F", "F", "F", "F", "Cd", "Cd", "Cd", "Cd", "F", "F", "F", "F", "F", "F", "F", "F", "Cd", "Cd", "Cd", "Cd", "F", "F", "F", "F", "F", "F", "F", "F", "Cd", "Cd", "Cd", "Cd", "Ti", "Ti", "Ti", "Ti", "Ti", "Ti", "Ti", "Ti", "Ti", "N", "N", "N", "N", "N", "N", "N", "N", "N", "Ti", "Ti", "Ti", "Ti", "Ti", "Ti", "Ti", "Ti", "Ti", "N", "N", "N", "N", "N", "N", "N", "N", "N", "Ti", "Ti", "Ti", "Ti", "Ti", "Ti", "Ti", "Ti", "Ti", "N", "N", "N", "N", "N", "N", "N", "N", "N", "Ti", "Ti", "Ti", "Ti", "Ti", "Ti", "Ti", "Ti", "Ti", "N", "N", "N", "N", "N", "N", "N", "N", "N"], "positions_angstrom": [[-5.69, 9.453, 5.5], [-5.69, 4.088, 5.5], [1.896, 4.088, 5.5], [-1.897, 4.088, 5.5], [-5.691, 6.636, 5.5], [-1.898, 6.636, 5.5], [-9.484, 6.636, 5.5], [-1.898, 1.272, 5.5], [-7.587, 5.362, 5.67], [-3.794, 5.362, 5.67], [-7.587, 10.727, 5.67], [-0.001, 5.362, 5.67], [-7.587, 6.725, 7.457], [-3.794, 6.725, 7.457], [-0.0, 1.361, 7.457], [-0.0, 6.725, 7.457], [-7.587, 9.365, 7.458], [-7.587, 4.0, 7.458], [-0.0, 4.0, 7.458], [-3.794, 4.0, 7.458], [-5.69, 8.045, 7.365], [-1.897, 8.045, 7.365], [-9.483, 8.045, 7.365], [-1.897, 2.681, 7.365], [-5.69, 9.388, 9.329], [-5.69, 4.023, 9.329], [1.897, 4.023, 9.329], [-1.897, 4.023, 9.329], [-5.69, 6.706, 9.329], [-1.897, 6.706, 9.329], [-9.483, 6.706, 9.329], [-1.897, 1.341, 9.329], [-7.586, 5.364, 9.329], [-3.793, 5.364, 9.329], [0.0, 0.0, 9.329], [0.0, 5.364, 9.329], [-7.535, 6.783, 11.197], [-3.785, 6.725, 11.303], [-0.012, 1.374, 11.25], [-0.099, 6.646, 11.365], [-7.571, 9.361, 11.255], [-7.51, 4.091, 11.368], [-0.052, 3.952, 11.196], [-3.821, 4.013, 11.299], [-5.611, 8.142, 11.2], [-1.906, 8.05, 11.213], [-9.485, 8.05, 11.219], [-1.988, 2.589, 11.197], [-5.021, 9.972, 13.728], [-5.633, 4.109, 13.558], [0.464, 3.05, 13.682], [-2.368, 3.637, 13.541], [-5.306, 7.102, 13.536], [-2.033, 6.624, 13.563], [-8.177, 7.684, 13.665], [-2.686, 0.776, 13.746], [-7.136, 5.746, 13.074], [-3.834, 5.368, 13.114], [-7.625, 10.734, 13.107], [-0.54, 4.987, 13.054], [1.251, 8.914, 15.701], [0.832, 5.993, 15.719], [4.198, 8.326, 15.656], [-1.752, 9.498, 15.708], [-2.15, 6.603, 15.709], [-4.742, 10.111, 15.714], [-1.362, 12.554, 15.695], [-7.646, 10.735, 15.811], [-4.315, 13.144, 15.651], [2.505, 7.174, 15.772], [2.064, 4.18, 15.754], [-5.973, 11.923, 15.753], [-0.458, 7.766, 15.701], [2.927, 10.162, 15.655], [-3.447, 8.339, 15.695], [-0.055, 10.734, 15.594], [-6.412, 8.93, 15.765], [-3.04, 11.307, 15.644], [2.901, 10.149, 17.786], [2.468, 7.19, 17.827], [2.048, 4.163, 17.831], [-0.058, 10.736, 17.755], [-0.477, 7.768, 17.791], [-3.016, 11.32, 17.781], [-3.432, 8.338, 17.787], [-5.955, 11.939, 17.829], [-6.375, 8.913, 17.823], [1.212, 8.961, 17.766], [0.794, 5.973, 17.785], [4.158, 8.357, 17.776], [-1.746, 9.543, 17.765], [-2.162, 6.562, 17.766], [-4.701, 10.131, 17.782], [-1.327, 12.508, 17.763], [-7.644, 10.734, 17.827], [-4.272, 13.111, 17.773], [1.206, 8.946, 19.911], [0.785, 5.966, 19.911], [4.157, 8.35, 19.911], [-1.744, 9.542, 19.911], [-2.165, 6.562, 19.911], [-4.694, 10.138, 19.911], [-1.322, 12.522, 19.911], [-7.644, 10.734, 19.911], [-4.273, 13.118, 19.911], [2.471, 7.158, 19.911], [2.049, 4.178, 19.911], [-5.959, 11.926, 19.911], [-0.48, 7.754, 19.911], [2.892, 10.138, 19.911], [-3.43, 8.35, 19.911], [-0.058, 10.734, 19.911], [-6.38, 8.946, 19.911], [-3.008, 11.33, 19.911], [2.892, 10.138, 22.024], [2.471, 7.158, 22.024], [2.049, 4.178, 22.024], [-0.058, 10.734, 22.024], [-0.48, 7.754, 22.024], [-3.008, 11.33, 22.024], [-3.43, 8.35, 22.024], [-5.959, 11.926, 22.024], [-6.38, 8.946, 22.024], [1.206, 8.946, 22.024], [0.785, 5.966, 22.024], [4.157, 8.35, 22.024], [-1.744, 9.542, 22.024], [-2.165, 6.562, 22.024], [-4.694, 10.138, 22.024], [-1.322, 12.522, 22.024], [-7.644, 10.734, 22.024], [-4.273, 13.118, 22.024]]}, "notes_on_the_results": {"known_limit": "The size of a negative barrier is unsure. Such a value says only that this method finds no barrier, with r²SCAN+rVV10's Fermi level above even HSE06's bulk conduction edge. Electrons can then enter the ceramic and bend its bands over 1 to 3 nm, so the value depends on the depth at which it's read, which here is the middle of a thin slab. On TiO₂ and titanates, and less so on NaTaO₃ and WO₃, a negative value may come more from the line-up than from bending, as it depends on which atoms place the edge. Which atoms place the edge correctly wasn't established.", "warnings": ["The ceramic's top, from which the height is taken, is at its highest F, and 0.59 Å above the bare face's. Of the atoms in its outer 1 Å, 8 of 8 F have risen by 0.38 to 0.59 Å and 2 of 4 Cd have risen by 0.12 to 0.13 Å. The rest have kept their heights within 0.1 Å."]}, "run_times": ["search of a film's placings with PET-MAD (132 atoms): 215 s on 16 vCPUs (AMD EPYC).", "r²SCAN+rVV10 relaxation of a slab, 6 runs (60 to 132 atoms): 36 to 586 s each on 16 vCPUs (AMD EPYC).", "r²SCAN+rVV10 levels of a slab (132 atoms): 63 s on 16 vCPUs (AMD EPYC)."]}